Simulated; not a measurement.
{"film": "amorphous In–Ga–Zn oxide (In:Ga:Zn = 3:1:1)", "defect": "none", "method": "Plane-wave PAW DFT in VASP 6.6.1, with the potentials In_d, Ga_d_GW, Zn, O and H, at 450 eV, in a periodic amorphous cell of about 72 metal atoms, made self-consistent at the one k-point (¼, ¼, ¼). Each run begins with a rough one in PBEsol, which in a charged cell gives a BRMIX warning, as it starts from neutral atoms. Every run is a single point at a structure that r²SCAN relaxed in our DFT code, in a cell that a learned potential had quenched. r²SCAN and LAK are meta-GGAs, and HSE06 is a screened hybrid. A quadrupole coupling, as NMR sees it, is C_Q = eQV_zz/h, where V_zz is the largest principal value in size of the electric field gradient at the nucleus, with the atoms at rest and no spin. η is that tensor's asymmetry, from 0 to 1, and near 1 the sign of C_Q means little. Q is 2.85783 for ²H, −25.58 for ¹⁷O, 772 for ¹¹⁵In, 107 for ⁷¹Ga and 122 for ⁶⁷Zn, in mb (Pyykkö, Mol. Phys. 116, 1328, 2018), the last good to 8%. The cores are frozen, so their polarisation is left out. Semicore r²SCAN frees the s and p shells under the metals' d shells, with their _sv_GW potentials at 520 eV. In, Ga and Zn count as bonded to O within 2.65, 2.35 and 2.5 Å, and to H within 2.45, 2.2 and 2.25, and H to O within 1.3.", "film's_making": "The film is modelled by 8 cubic, periodic and stoichiometric cells of 168 atoms, with no surface and no hydrogen of their own. A learned potential cooled each from a melt, at 10 K/ps from 1,900 to 700 K, at no pressure. r²SCAN relaxed the cells to zero pressure, though a cube keeps a shear stress of about 1 GPa, and aged them: it put a vacancy (neutral, and +2) or a proton at each O, or a hydride beside each metal atom, relaxed, undid that and relaxed again, and kept any form that was over 0.04 eV lower with no O–O or metal–metal bond. A wider search can still find lower ones. A sputtered or ALD film isn't made so, and its structure may differ.", "known_errors": "Against PySCF's r²SCAN with all electrons in 11 small molecules, the gradients at In, Ga and Zn were on average 10 to 12% too small with the usual potentials, and 2 to 4% with semicore ones, which free the next s and p shells. With either they were about 4% too small at O, and 3% too large at H. In four cells of amorphous InGaZnO₄, semicore potentials raised In's by 10%, Ga's by 9% and Zn's by 4%. No value here is corrected for that. In five defects' cells with the usual potentials, a cutoff of 600 eV or four k-points moved an element's in r²SCAN by under 1% on average. No larger cell was tried, and no second code has repeated a film.", "lab_check": "Against seven measured couplings of Zn, Ga and O in crystalline oxides and hydroxides, r²SCAN's median miss was 20%, which misses our bar of 15%, LAK's 20% and HSE06's 18%. r²SCAN's were 20 to 26% too small at three Ga, 43% at the one Zn, and up to 17% too large at three O. With semicore potentials, which we tried afterwards, its median miss was 18%. We found none at In or H, or in a film.", "series": "Quadrupole couplings: perfect cells of amorphous In–Ga–Zn oxide (In:Ga:Zn = 3:1:1)", "cell": {"name": "cell 1", "atoms": "In42 Ga14 Zn14 O98", "side_Å": 13.01, "film's_density_g/cm³": 6.27}, "¹¹⁵In": {"columns": "the atom (and its neighbours), its shortest and longest bonds in Å, C_Q in MHz in r²SCAN, LAK, HSE06 and semicore r²SCAN, and η in r²SCAN", "rows": ["0 (6 O) 2.07 2.29 140 137 146 142 0.89", "1 (6 O) 2.14 2.50 200 200 210 232 0.95", "2 (6 O) 2.11 2.33 -193 -189 -203 -215 0.37", "3 (6 O) 2.02 2.47 -409 -407 -432 -425 0.37", "4 (5 O) 2.06 2.32 -209 -207 -220 -240 0.94", "5 (5 O) 2.02 2.24 -268 -266 -282 -281 0.27", "6 (5 O) 2.05 2.27 330 325 346 368 0.29", "7 (6 O) 2.05 2.62 216 212 227 233 0.59", "8 (6 O) 2.12 2.33 119 118 124 126 0.75", "9 (5 O) 2.05 2.17 154 153 161 178 0.61", "10 (5 O) 2.12 2.17 -147 -143 -155 -171 0.94", "11 (5 O) 2.11 2.27 -107 -106 -115 -126 0.42", "12 (5 O) 2.06 2.38 220 218 232 235 0.86", "13 (5 O) 2.03 2.31 -234 -232 -249 -245 0.53", "14 (6 O) 2.05 2.47 290 287 304 307 0.83", "15 (6 O) 2.13 2.39 158 157 167 165 0.72", "16 (6 O) 2.10 2.28 -223 -220 -235 -231 0.49", "17 (6 O) 2.08 2.27 102 101 108 109 0.50", "18 (6 O) 2.03 2.46 -302 -301 -317 -312 0.90", "19 (5 O) 2.05 2.29 153 151 161 153 0.29", "20 (6 O) 2.10 2.44 120 118 125 131 0.53", "21 (5 O) 2.06 2.19 -103 -101 -108 -121 0.98", "22 (6 O) 2.07 2.51 -301 -299 -321 -327 0.25", "23 (5 O) 2.07 2.16 167 165 176 184 0.22", "24 (5 O) 2.02 2.55 -322 -318 -344 -357 0.97", "25 (5 O) 2.06 2.18 -211 -208 -224 -230 0.62", "26 (5 O) 2.09 2.21 -89 -88 -94 -99 0.32", "27 (5 O) 2.03 2.38 -109 -108 -116 118 0.99", "28 (6 O) 2.06 2.45 64 62 67 71 0.40", "29 (6 O) 2.10 2.31 -153 -152 -160 -168 0.95", "30 (7 O) 2.06 2.44 -340 -338 -360 -358 0.25", "31 (5 O) 2.07 2.20 199 198 209 219 0.27", "32 (6 O) 2.13 2.20 -125 -123 -133 -143 0.94", "33 (5 O) 2.09 2.22 129 125 135 135 0.68", "34 (6 O) 2.12 2.35 -118 -116 -126 -130 0.76", "35 (5 O) 2.06 2.24 113 112 120 118 0.59", "36 (5 O) 2.05 2.47 201 196 215 219 0.91", "37 (6 O) 2.11 2.36 171 171 180 179 0.83", "38 (5 O) 2.07 2.26 181 181 191 205 0.25", "39 (6 O) 2.15 2.40 160 159 169 174 0.69", "40 (5 O) 2.08 2.21 164 160 175 180 0.32", "41 (6 O) 2.11 2.24 117 116 125 131 0.49"], "mean_size_of_C_Q_MHz": {"all": {"r²SCAN": 186, "LAK": 184, "HSE06": 197, "semicore r²SCAN": 202}, "the 21 with 5 O": {"r²SCAN": 181, "LAK": 179, "HSE06": 192, "semicore r²SCAN": 199}, "the 20 with 6 O": {"r²SCAN": 184, "LAK": 182, "HSE06": 194, "semicore r²SCAN": 198}}}, "⁷¹Ga": {"columns": "the atom (and its neighbours), its shortest and longest bonds in Å, C_Q in MHz in r²SCAN, LAK, HSE06 and semicore r²SCAN, and η in r²SCAN", "rows": ["42 (5 O) 1.83 2.27 24.3 24.8 25.1 25.6 0.84", "43 (6 O) 1.86 2.16 -25.7 -26.0 -26.6 -27.1 0.08", "44 (4 O) 1.80 1.86 -14.2 -14.2 -14.9 -15.4 0.65", "45 (5 O) 1.90 2.05 16.1 16.2 16.7 17.8 0.11", "46 (5 O) 1.82 2.12 21.5 21.9 22.3 23.0 0.31", "47 (4 O) 1.83 1.89 15.8 15.9 16.4 16.4 0.62", "48 (4 O) 1.80 1.91 19.0 19.1 19.7 20.7 0.55", "49 (5 O) 1.86 2.03 -13.8 -13.9 -14.4 -15.1 0.49", "50 (5 O) 1.86 2.13 11.7 11.8 12.1 12.7 0.75", "51 (5 O) 1.84 2.13 -15.0 -15.1 -15.7 -16.4 0.80", "52 (4 O) 1.83 1.89 22.2 22.3 23.1 24.4 0.43", "53 (4 O) 1.86 1.91 -8.8 -8.8 -9.2 -9.7 0.90", "54 (4 O) 1.83 1.93 -16.9 -17.0 -17.6 -18.4 0.55", "55 (5 O) 1.81 2.02 12.8 13.0 13.4 13.8 0.50"], "mean_size_of_C_Q_MHz": {"all": {"r²SCAN": 17.0, "LAK": 17.1, "HSE06": 17.7, "semicore r²SCAN": 18.3}, "the 6 with 4 O": {"r²SCAN": 16.2, "LAK": 16.2, "HSE06": 16.8, "semicore r²SCAN": 17.5}, "the 7 with 5 O": {"r²SCAN": 16.5, "LAK": 16.7, "HSE06": 17.1, "semicore r²SCAN": 17.8}}}, "⁶⁷Zn": {"columns": "the atom (and its neighbours), its shortest and longest bonds in Å, C_Q in MHz in r²SCAN, LAK, HSE06 and semicore r²SCAN, and η in r²SCAN", "rows": ["56 (4 O) 1.91 2.07 24.8 25.1 -25.8 -24.8 0.98", "57 (4 O) 1.92 2.10 29.3 29.6 29.8 29.2 0.53", "58 (5 O) 1.92 2.28 -21.3 -21.6 -22.1 -22.3 0.44", "59 (4 O) 1.88 2.09 21.2 21.6 21.8 20.9 0.18", "60 (4 O) 1.95 2.02 -14.6 -14.9 -15.1 -13.6 0.81", "61 (5 O) 1.92 2.17 27.4 28.1 27.7 28.5 0.82", "62 (3 O) 1.90 1.95 45.1 46.1 45.7 47.0 0.38", "63 (4 O) 1.92 2.00 9.7 9.9 10.1 -9.7 0.95", "64 (4 O) 1.91 2.03 -21.5 -21.8 -22.5 -22.4 0.74", "65 (4 O) 1.90 2.04 28.1 28.5 28.7 28.5 0.72", "66 (4 O) 1.92 2.03 14.3 14.5 14.6 15.3 0.41", "67 (5 O) 2.03 2.15 18.2 18.7 18.3 19.4 0.17", "68 (4 O) 1.95 2.13 25.0 25.6 25.1 27.4 0.58", "69 (4 O) 1.91 2.03 -15.4 -15.7 -16.2 15.0 0.98"], "mean_size_of_C_Q_MHz": {"all": {"r²SCAN": 22.6, "LAK": 23.0, "HSE06": 23.1, "semicore r²SCAN": 23.1}, "the 10 with 4 O": {"r²SCAN": 20.4, "LAK": 20.7, "HSE06": 21.0, "semicore r²SCAN": 20.7}, "the 3 with 5 O": {"r²SCAN": 22.3, "LAK": 22.8, "HSE06": 22.7, "semicore r²SCAN": 23.4}}}, "¹⁷O": {"columns": "the atom (and its neighbours), its shortest and longest bonds in Å, C_Q in MHz in r²SCAN, LAK, HSE06 and semicore r²SCAN, and η in r²SCAN", "rows": ["70 (InGaZn) 1.88 2.06 3.02 2.79 3.23 3.01 0.86", "71 (In2Ga) 1.84 2.10 5.51 5.05 5.78 5.51 0.38", "72 (InGaZn) 1.88 2.12 5.75 5.33 6.01 5.75 0.49", "73 (In4) 2.13 2.19 2.37 2.27 2.43 2.35 0.77", "74 (In2GaZn) 1.91 2.32 2.69 2.53 2.79 2.68 0.76", "75 (In3Ga) 1.86 2.50 -3.26 -3.03 -3.44 -3.24 0.51", "76 (InZn3) 1.92 2.15 -3.46 -3.30 -3.64 -3.44 0.33", "77 (In3Ga) 1.85 2.43 3.00 2.89 3.06 2.99 0.64", "78 (In4) 2.11 2.36 2.90 2.65 3.13 2.90 0.54", "79 (In3) 2.05 2.11 6.08 5.58 6.39 6.07 0.12", "80 (In4) 2.05 2.32 1.25 1.21 1.26 1.21 0.43", "81 (In4) 2.20 2.26 2.45 2.21 2.66 2.44 0.46", "82 (In3) 2.06 2.15 -3.02 -2.84 -3.18 -3.01 0.57", "83 (In2Ga) 1.89 2.24 3.93 3.62 4.15 3.92 0.38", "84 (InGa2) 1.86 2.28 5.23 4.97 5.39 5.24 0.26", "85 (In2GaZn) 1.87 2.33 4.05 3.73 4.31 4.07 0.50", "86 (In2Ga) 1.86 2.07 3.64 3.29 3.86 3.64 0.81", "87 (In3Zn) 1.97 2.51 2.41 -2.22 2.63 2.42 0.94", "88 (In3Zn) 2.04 2.20 1.64 1.52 1.76 1.62 0.33", "89 (In2GaZn) 1.97 2.27 1.09 1.02 1.20 1.10 0.48", "90 (In3Ga) 1.88 2.33 3.36 3.18 3.51 3.35 0.74", "91 (In2Zn) 2.09 2.12 -2.14 -2.00 -2.30 -2.13 0.74", "92 (InZn3) 1.91 2.28 2.83 2.68 2.95 2.82 0.91", "93 (In2Zn) 1.91 2.11 5.00 4.62 5.23 4.99 0.47", "94 (In2GaZn) 1.86 2.29 -3.08 -2.96 -3.24 -3.09 0.94", "95 (In2Zn) 1.91 2.03 4.06 3.79 4.24 4.04 0.25", "96 (In3Zn) 1.96 2.26 -2.34 -2.16 -2.41 -2.32 0.32", "97 (InGaZn2) 1.95 2.13 2.02 1.93 2.11 2.03 0.59", "98 (In2Zn) 1.92 2.14 4.65 -4.30 4.93 4.64 0.97", "99 (In3) 2.06 2.15 4.18 3.92 4.41 4.18 0.40", "100 (In4) 2.15 2.55 2.49 2.25 2.68 2.49 0.19", "101 (In3Ga) 1.88 2.42 3.16 3.02 3.22 3.15 0.84", "102 (In3Ga) 2.13 2.17 1.90 1.68 2.10 1.90 0.89", "103 (In3) 2.07 2.13 -3.64 -3.40 -3.84 -3.63 0.83", "104 (In3Zn) 1.92 2.44 3.00 2.81 3.09 2.98 0.53", "105 (In3) 2.04 2.08 4.04 3.69 4.31 4.03 0.35", "106 (In2GaZn) 1.91 2.24 2.91 2.75 2.97 2.88 0.37", "107 (In3Zn) 2.00 2.45 2.38 2.19 2.52 2.38 0.70", "108 (In3Ga) 1.88 2.47 3.13 2.94 3.26 3.11 0.40", "109 (In3Zn) 2.12 2.23 -2.05 -1.92 -2.20 -2.04 0.41", "110 (In2GaZn) 1.87 2.40 -3.02 -2.84 -3.15 -3.02 0.81", "111 (In2Zn) 1.92 2.15 4.93 4.39 5.23 4.92 0.69", "112 (In2Ga) 1.83 2.13 5.17 4.76 5.43 5.16 0.38", "113 (In4) 2.12 2.37 -2.73 -2.62 -2.85 -2.71 0.59", "114 (In2GaZn) 1.99 2.18 2.36 2.16 2.52 2.36 0.86", "115 (In2Zn2) 1.95 2.13 3.03 2.89 3.17 3.02 0.93", "116 (InGa2) 1.88 2.05 3.32 3.05 3.47 3.33 0.34", "117 (In2Zn) 1.92 2.17 -2.63 -2.45 -2.79 -2.63 0.90", "118 (InGa2) 1.86 2.15 6.03 5.56 6.29 6.04 0.53", "119 (In3Zn) 2.06 2.36 2.07 1.94 2.21 2.07 0.83", "120 (InGaZn) 1.86 2.14 3.30 3.11 3.39 3.30 0.88", "121 (In4) 2.14 2.21 1.11 1.11 1.15 1.10 0.45", "122 (In2Ga) 1.80 2.12 5.30 4.78 5.61 5.31 0.57", "123 (In4) 2.12 2.27 2.15 1.99 2.28 2.13 0.83", "124 (In3) 2.06 2.17 6.25 5.81 6.55 6.23 0.37", "125 (In3Ga) 2.10 2.27 -1.09 -0.99 -1.18 -1.09 0.10", "126 (In2GaZn) 1.89 2.39 -3.45 -3.33 -3.56 -3.44 0.78", "127 (In2Ga2) 1.91 2.19 -2.25 -2.17 -2.31 -2.25 0.57", "128 (In2Zn2) 1.98 2.46 -3.11 -2.93 -3.30 -3.10 0.19", "129 (In2Ga2) 1.93 2.27 2.61 2.44 2.78 2.62 0.61", "130 (In3Ga) 1.89 2.44 2.06 1.98 2.11 2.05 0.50", "131 (In2Zn2) 1.90 2.38 2.37 2.22 2.45 2.36 0.51", "132 (Ga2Zn) 1.84 2.03 3.66 3.40 3.84 3.67 0.97", "133 (InGaZn2) 1.91 2.47 -3.46 -3.25 -3.58 -3.46 0.12", "134 (InGa2) 1.82 2.13 3.74 3.45 3.97 3.75 0.54", "135 (In3Zn) 2.03 2.32 -2.32 -2.14 -2.46 -2.31 0.27", "136 (In2Ga) 1.81 2.18 4.23 3.85 4.50 4.24 0.26", "137 (In3Ga) 1.98 2.25 2.22 2.11 2.32 2.20 0.66", "138 (In3Zn) 1.95 2.47 2.27 2.00 2.45 2.27 0.55", "139 (InGa2) 1.83 2.16 5.22 4.85 5.46 5.23 0.46", "140 (In2Ga2) 1.83 2.38 2.04 1.87 2.16 2.04 0.80", "141 (InZn3) 1.92 2.14 0.93 0.87 0.97 0.92 0.81", "142 (In2Zn) 1.94 2.14 -4.99 -4.59 -5.33 -4.98 0.82", "143 (InGaZn2) 1.90 2.16 1.49 1.38 1.58 1.49 0.79", "144 (In2GaZn) 1.91 2.24 -1.92 -1.84 -1.96 -1.91 0.91", "145 (InGaZn) 1.83 2.10 4.34 4.10 4.47 4.34 0.61", "146 (In2Ga) 1.86 2.08 5.40 5.00 5.70 5.41 0.35", "147 (InGaZn2) 1.94 2.15 -3.01 -2.92 -3.16 -3.02 0.67", "148 (In3Ga) 1.89 2.20 -2.40 -2.34 -2.46 -2.40 0.33", "149 (In2GaZn) 1.98 2.20 -1.61 -1.43 -1.74 -1.61 0.88", "150 (InGa2Zn) 1.94 2.25 1.53 1.47 1.51 1.53 0.75", "151 (In3Ga) 1.88 2.38 -2.18 -2.05 -2.23 -2.19 0.47", "152 (In3Zn) 2.05 2.15 3.69 3.45 3.86 3.67 0.52", "153 (In3Ga) 1.91 2.62 3.85 3.60 4.11 3.85 0.87", "154 (In3) 2.11 2.17 3.85 3.67 3.97 3.85 0.28", "155 (In3) 2.09 2.17 4.26 3.93 4.54 4.26 0.45", "156 (In2Ga) 1.85 2.10 4.51 4.19 4.78 4.52 0.33", "157 (In4) 2.18 2.29 -2.41 -2.28 -2.56 -2.40 0.98", "158 (In3) 2.05 2.21 3.84 3.52 4.10 3.83 0.20", "159 (In3) 2.06 2.14 5.07 4.55 5.42 5.07 0.57", "160 (In3Zn) 1.99 2.24 2.67 2.46 2.84 2.65 0.71", "161 (In2Ga) 1.84 2.14 4.81 4.43 5.09 4.82 0.42", "162 (In2Ga2) 2.01 2.19 -0.78 -0.72 -0.83 -0.79 0.46", "163 (In4) 2.14 2.20 -2.41 -2.38 -2.46 -2.40 0.32", "164 (In4) 2.07 2.33 -1.79 -1.66 -1.92 -1.79 0.87", "165 (InGa2Zn) 1.93 2.23 -2.17 -2.04 -2.18 -2.15 0.41", "166 (In4) 2.13 2.35 3.44 3.24 3.66 3.44 0.81", "167 (InGa2) 1.80 2.12 5.73 5.26 6.02 5.74 0.07"], "mean_size_of_C_Q_MHz": {"all": {"r²SCAN": 3.2, "LAK": 2.98, "HSE06": 3.37, "semicore r²SCAN": 3.2}, "the 37 with 3 metals": {"r²SCAN": 4.45, "LAK": 4.11, "HSE06": 4.68, "semicore r²SCAN": 4.44}, "the 61 with 4 metals": {"r²SCAN": 2.45, "LAK": 2.3, "HSE06": 2.57, "semicore r²SCAN": 2.44}}}, "run_times": ["r²SCAN ground state, with core levels and field gradients, in VASP (168 atoms): 529 s on 16 vCPUs (Intel Xeon).", "LAK ground state, with core levels and field gradients, in VASP (168 atoms): 913 s on 16 vCPUs (Intel Xeon).", "HSE06 ground state, with core levels and field gradients, in VASP (168 atoms): 3,594 s on 16 vCPUs (AMD EPYC).", "semicore r²SCAN ground state, with core levels and field gradients, in VASP (168 atoms): 2,717 s on 16 vCPUs (Intel Xeon)."]}